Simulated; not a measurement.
{"formula": "CaAl2SiO6", "space_group": "C2/c", "property": "refractive index and optical absorption", "method": {"name": "r²SCAN by independent particles, moved to HSE06's gap, without excitons, local fields, phonons or spin–orbit coupling", "program": "dft", "known_error": "In our tests on 54 crystals with direct gaps over 1.2 eV, it missed the refractive index measured below the gap by 3% on average, while Abbe numbers were about a quarter too high, and absorption near the edge was often only half the measured."}, "notes": ["The onsets share the error of HSE06's gap. In our tests on 19 crystals other than halides to which it gave over 6 eV, HSE06 missed the measured gap, mostly an edge of absorption, by 0.65 eV on average, and was usually too narrow.", "The remaining notes are on the crystal's structure and ground state.", "The gap in r²SCAN is typically 20 to 30% too narrow, by our tests."], "caution": "The crystal's structure or ground state is in some doubt; see the notes after the results.", "values": {"refractive_index_at_long_wavelengths": 1.57, "electronic_permittivity": 2.46, "refractive_index_at_589_nm": 1.58, "refractive_index_at_589_nm_by_polarisation": {"along b": 1.57, "at 15° from a": 1.57, "at 16° from c": 1.6}, "birefringence_at_long_wavelengths": 0.034, "birefringence_at_589_nm": 0.035, "abbe_number": 66, "onset_of_direct_absorption_at_1_per_μm_eV": 6.87, "onset_above_band_gap_eV": 0.73, "onset_of_direct_absorption_at_10_per_μm_eV": 7.74, "direct_absorption_at_589_nm_per_μm": 0, "efficiency_of_an_ideal_solar_cell_0.5_μm_thick_by_direct_absorption_percent": 0.0}, "measured": ["Measured: refractive index 1.71 (clinopyroxene, at 589 nm, least principal value).", "Measured: refractive index 1.735 (clinopyroxene, at 589 nm, greatest principal value)."], "structure": {"cell": {"a": 10.605, "b": 10.249, "c": 5.801, "beta": 120.87}, "sites": [["Ca", "4e", 0, 0.2139, 0.25], ["Al", "8f", 0.2342, 0.0698, 0.7743], ["Si", "4e", 0, 0.7119, 0.25], ["O", "8f", 0.0859, 0.3675, 0.0312], ["O", "8f", 0.1131, 0.2003, 0.7092], ["O", "8f", 0.1963, 0.0509, 0.4423]], "relaxed_in": "r²SCAN", "starting_structure": "a calculated one from the Alexandria database"}, "ground_state": {"method": "r²SCAN", "program": "dft", "energy_above_hull_meV_per_atom": 74, "magnetic_order": "none"}, "notes_on_the_results": {"notes": ["Every transition is moved up by 1.11 eV, which makes the least direct gap 6.45 eV, as in HSE06. The band gap in HSE06 is 6.14 eV, and without phonons nothing is absorbed between the two.", "The transition across r²SCAN's least direct gap, at Γ, is weak: its Kane energy 2|p|²/m is 0.38 eV, as a mean over polarisations. The first transition at that point whose mean Kane energy is 1 eV or more lies 0.82 eV higher.", "Direct absorption that is under 1 per μm, but can still matter in a thick piece, begins at the least direct gap of 6.45 eV.", "Some polarisation reaches 1 per μm at 6.52 eV, and at 7.32 eV all of them do, a spread of 0.80 eV. The first polarisation lies at 14° from a and the last nearly perpendicular to the ab plane, 85° apart.", "Up to 13 eV, the mean ε₂, smoothed by 0.1 eV, has peaks of 2.6 at 9.8 eV and 2.5 at 11.3 eV.", "The remaining notes are on the crystal's structure and ground state.", "Another structure of this formula, one from the Materials Project in space group C2, lies 54 meV per atom below the crystal."]}, "run_times": {"this_property": ["HSE06 single point with band energies (20 atoms, 18 k-points, bands at 4 k-points): 16 s on 16 vCPUs (Intel Xeon).", "r²SCAN single point with independent-particle optics (20 atoms, 75 k-points, 125 bands, k·p interpolation between the k-points): 57 s on 4 vCPUs (Intel Xeon).", "r²SCAN single point with independent-particle optics (20 atoms, 75 k-points, 1 k-point for the optics, 48 empty bands): 22 s on 4 vCPUs (Intel Xeon).", "Together these used 9.5 vCPU-minutes."]}}